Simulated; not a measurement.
{"material": "amorphous Sm₀.₇Ba₀.₃O₁.₃₅ on GaN", "family": "amorphous insulators on GaN and silicon carbide", "design": {"channel": "GaN", "host": "Sm", "guest": "Ba", "share": 0.3, "nitrogen": 0}, "what": "one cell of amorphous Sm₀.₇Ba₀.₃O₁.₃₅", "formula": "Ba12Sm28O54", "method": "Quenched from the melt with the learned potential PET-MAD, which also gave the vibrations, and relaxed with its cell in r²SCAN (our DFT code). The gap with vibrations is from one snapshot, so its difference from the gap at rest is noisy. A gap is at Γ. It passes over one filled level for every 20 anions, and up to as many empty ones that are spread over fewer than ten atoms. The optical permittivity is from r²SCAN in VASP.", "check_against_measurements": {"summary": "Barriers for holes were compared with 18 photoemission values from three groups, mostly of simple oxides on GaN. A change of insulator within one group's values was 0.63 eV off, against 1.03 eV for predicting no change, but among the metal oxides alone it was hardly better than predicting no change. Barriers for electrons failed the same check (1.6 eV off, no better than no change), and oxynitrides, the interface's own dipole and the other properties are unchecked.", "properties": {"barrier for holes": {"bar": "missed, with an error in a change of 0.63 eV, where 0.5 was allowed and predicting no change gives 1.03", "least_change_taken_as_resolved": "0.65 eV"}}, "failed": {"barrier for electrons": "an error in a change of 1.63 eV, against a bar of 0.50 and 1.60 for predicting no change"}}, "known_limit": "Against 12 measured cases on GaN and SiC, ten of this method's conduction edges were within about 0.8 eV, as often high as low. MgO's was about 3 eV too low, and that of an oxide of Al and Ti 1.5 eV too high. So a change in the barrier for electrons between insulators was no better than predicting none. Where our DFT code holds a lanthanide's 4f shell in the core, it uses pslibrary's PAW files with an added f projector. That projector was set by agreement with VASP, so a repeat in VASP isn't wholly independent.", "caveats": ["The learned potential treated Sm as Y. DFT has Sm with its 4f shell in the core, so the edges leave out any 4f levels.", "By our own rule, a cell is partly crystallised if its cations' strongest Bragg peak is over half a perfect crystal's. Glassy ones have 0.15 to 0.4 of it, and some lie between.", "The hybrid's gaps of these glasses can miss those of real films by about 2 eV either way. Silica's is 9.9 eV against a measured 8.9 (Afanas'ev and Stesmans, 2000), and MgO's barriers on GaN are 2.3 eV for holes and 0.1 for electrons, against a measured 1.2 and 2.8 (Supardan and colleagues, 2019)."], "quench_ps": 13.8, "partly_crystallised": false, "density_g_cm3": 6.162, "optical_permittivity_zz": 3.706, "gap_ev": {"r2scan": 2.952, "hse06": 3.873, "dielectric_dependent_pbe0": 4.767, "dielectric_dependent_pbe0_with_vibrations": 4.463}, "cations": {"Ba": {"anions_around": 5.25, "median_bond_angstrom": 2.692}, "Sm": {"anions_around": 5.714, "median_bond_angstrom": 2.331}}, "largest_force_left_ev_angstrom": 0.047, "structure_from_learned_potential": {"lattice_angstrom": [[11.973, 0.0, 0.0], [0.0, 11.973, 0.0], [0.0, 0.0, 11.973]], "sites_fractional": [["Sm", 0.6295, 0.6605, 0.8437], ["Ba", 0.851, 0.8101, 0.9651], ["O", 0.1655, 0.6573, 0.4959], ["Ba", 0.5533, 0.8687, 0.6614], ["O", 0.8704, 0.6143, 0.1329], ["O", 0.0422, 0.9124, 0.5023], ["O", 0.2632, 0.5301, 0.0114], ["Sm", 0.159, 0.4071, 0.9303], ["O", 0.1538, 0.4923, 0.2184], ["Sm", 0.9169, 0.3581, 0.4959], ["O", 0.4611, 0.573, 0.7974], ["O", 0.2413, 0.7541, 0.7863], ["Ba", 0.5512, 0.9035, 0.0579], ["Sm", 0.6633, 0.5953, 0.5229], ["O", 0.637, 0.1686, 0.262], ["O", 0.1121, 0.3495, 0.4687], ["O", 0.4944, 0.6943, 0.0049], ["O", 0.7372, 0.86, 0.1873], ["O", 0.794, 0.4641, 0.5875], ["Sm", 0.1353, 0.805, 0.3945], ["Ba", 0.8701, 0.8178, 0.6215], ["O", 0.9682, 0.6491, 0.6652], ["Sm", 0.479, 0.1952, 0.1763], ["O", 0.0743, 0.7565, 0.0067], ["Sm", 0.309, 0.4013, 0.1544], ["O", 0.3478, 0.5387, 0.3605], ["Sm", 0.9054, 0.8879, 0.2378], ["O", 0.6803, 0.6907, 0.6745], ["O", 0.8377, 0.0013, 0.3613], ["Sm", 0.3679, 0.9329, 0.3183], ["Ba", 0.52, 0.6194, 0.2157], ["Sm", 0.3508, 0.6502, 0.912], ["Sm", 0.1576, 0.3458, 0.6499], ["Sm", 0.1539, 0.5089, 0.3964], ["O", 0.9699, 0.9097, 0.7955], ["O", 0.1218, 0.1443, 0.5864], ["O", 0.5897, 0.2623, 0.4799], ["Sm", 0.5994, 0.3128, 0.9545], ["O", 0.3903, 0.0412, 0.1623], ["O", 0.4375, 0.3197, 0.0414], ["Sm", 0.1212, 0.866, 0.8761], ["Sm", 0.4143, 0.421, 0.7029], ["Sm", 0.0589, 0.6196, 0.1176], ["O", 0.5413, 0.728, 0.4717], ["O", 0.5063, 0.8301, 0.2573], ["O", 0.8366, 0.2717, 0.3521], ["Ba", 0.7799, 0.1241, 0.117], ["O", 0.8013, 0.6094, 0.8835], ["O", 0.084, 0.1427, 0.3202], ["O", 0.9649, 0.4899, 0.3741], ["O", 0.7796, 0.74, 0.4293], ["O", 0.7625, 0.3787, 0.8644], ["Sm", 0.8294, 0.4811, 0.0107], ["Sm", 0.4681, 0.1352, 0.554], ["Sm", 0.2243, 0.2011, 0.4231], ["O", 0.5944, 0.1453, 0.017], ["O", 0.3437, 0.0643, 0.4487], ["O", 0.0046, 0.4582, 0.019], ["O", 0.3281, 0.2805, 0.2961], ["O", 0.3123, 0.8234, 0.468], ["Ba", 0.0152, 0.3239, 0.2103], ["Sm", 0.1445, 0.6313, 0.6795], ["Sm", 0.8573, 0.6193, 0.316], ["Sm", 0.6881, 0.3593, 0.2791], ["Sm", 0.7204, 0.131, 0.4241], ["O", 0.4274, 0.0398, 0.6983], ["O", 0.0103, 0.7301, 0.2758], ["O", 0.9718, 0.3371, 0.6755], ["O", 0.7358, 0.3531, 0.1046], ["O", 0.1882, 0.2889, 0.0709], ["O", 0.8517, 0.1561, 0.5595], ["O", 0.5255, 0.2973, 0.7848], ["O", 0.0902, 0.49, 0.7791], ["Sm", 0.8975, 0.5043, 0.7423], ["Ba", 0.2387, 0.961, 0.6254], ["Ba", 0.9974, 0.1213, 0.7647], ["Sm", 0.445, 0.3828, 0.4191], ["O", 0.204, 0.9005, 0.2602], ["O", 0.9463, 0.9872, 0.0996], ["O", 0.2656, 0.5042, 0.6149], ["O", 0.6509, 0.8349, 0.8683], ["O", 0.3503, 0.2858, 0.5533], ["O", 0.5015, 0.5018, 0.5525], ["Ba", 0.1633, 0.0572, 0.1229], ["Ba", 0.7114, 0.2868, 0.6803], ["O", 0.6939, 0.5326, 0.3381], ["Ba", 0.3642, 0.1547, 0.8781], ["Sm", 0.6493, 0.8537, 0.3667], ["Sm", 0.9857, 0.0766, 0.4578], ["Sm", 0.3736, 0.6484, 0.5003], ["O", 0.5126, 0.3917, 0.2475], ["O", 0.265, 0.3263, 0.7969], ["O", 0.6025, 0.9977, 0.4874], ["O", 0.1776, 0.0349, 0.8776]]}, "structure_after_r2scan": {"lattice_angstrom": [[12.108, 0.506, -0.022], [0.506, 12.27, -0.072], [-0.022, -0.072, 12.214]], "sites_fractional": [["Sm", 0.6412, 0.6101, 0.8201], ["Ba", 0.8257, 0.8025, 0.9327], ["O", 0.1779, 0.6981, 0.5325], ["Ba", 0.5989, 0.8597, 0.6669], ["O", 0.8675, 0.5804, 0.1359], ["O", 0.0632, 0.9218, 0.5151], ["O", 0.2366, 0.5396, 0.0372], ["Sm", 0.1839, 0.3904, 0.9493], ["O", 0.138, 0.4946, 0.2462], ["Sm", 0.9206, 0.3426, 0.4898], ["O", 0.475, 0.5198, 0.8508], ["O", 0.2223, 0.7484, 0.837], ["Ba", 0.5381, 0.883, 0.0518], ["Sm", 0.6598, 0.5942, 0.5192], ["O", 0.6354, 0.1953, 0.2464], ["O", 0.1152, 0.3736, 0.4896], ["O", 0.4345, 0.7143, 0.0614], ["O", 0.7674, 0.8903, 0.1382], ["O", 0.7838, 0.4478, 0.5731], ["Sm", 0.1492, 0.8116, 0.3846], ["Ba", 0.912, 0.7985, 0.5882], ["O", 0.9896, 0.6055, 0.6059], ["Sm", 0.4715, 0.1963, 0.1644], ["O", 0.0294, 0.7708, 0.0402], ["Sm", 0.3054, 0.4159, 0.1914], ["O", 0.3273, 0.5245, 0.3838], ["Sm", 0.9585, 0.888, 0.1728], ["O", 0.7334, 0.6582, 0.6738], ["O", 0.8441, 0.0078, 0.3247], ["Sm", 0.4226, 0.9411, 0.339], ["Ba", 0.4761, 0.6462, 0.2512], ["Sm", 0.3459, 0.6381, 0.9371], ["Sm", 0.1484, 0.3472, 0.6694], ["Sm", 0.1181, 0.5398, 0.4245], ["O", 0.9636, 0.8792, 0.7852], ["O", 0.1346, 0.1593, 0.5934], ["O", 0.5947, 0.2507, 0.5033], ["Sm", 0.5721, 0.3354, 0.9463], ["O", 0.3951, 0.0315, 0.1774], ["O", 0.4119, 0.3331, 0.0406], ["Sm", 0.0956, 0.8911, 0.9067], ["Sm", 0.4168, 0.4058, 0.7089], ["Sm", 0.0579, 0.6035, 0.1135], ["O", 0.5141, 0.7254, 0.557], ["O", 0.5537, 0.8322, 0.2538], ["O", 0.8245, 0.2841, 0.3379], ["Ba", 0.7698, 0.1165, 0.0977], ["O", 0.8238, 0.6089, 0.8801], ["O", 0.0859, 0.1841, 0.3251], ["O", 0.9448, 0.4877, 0.3785], ["O", 0.7675, 0.7514, 0.4351], ["O", 0.7166, 0.4256, 0.8447], ["Sm", 0.8376, 0.4692, 0.9934], ["Sm", 0.4745, 0.1263, 0.5616], ["Sm", 0.2271, 0.2149, 0.4376], ["O", 0.579, 0.1527, 0.0092], ["O", 0.3382, 0.0558, 0.468], ["O", 0.0152, 0.4385, 0.0185], ["O", 0.3478, 0.2704, 0.308], ["O", 0.3344, 0.7902, 0.3744], ["Ba", 0.0059, 0.3431, 0.2126], ["Sm", 0.1409, 0.6363, 0.7116], ["Sm", 0.8469, 0.6239, 0.3112], ["Sm", 0.6852, 0.3815, 0.2467], ["Sm", 0.7226, 0.1488, 0.4059], ["O", 0.4488, 0.0177, 0.6994], ["O", 0.0198, 0.7143, 0.2909], ["O", 0.9592, 0.3292, 0.6854], ["O", 0.729, 0.3481, 0.0726], ["O", 0.1942, 0.29, 0.1027], ["O", 0.8642, 0.1551, 0.5355], ["O", 0.5306, 0.2658, 0.7791], ["O", 0.0844, 0.4874, 0.7932], ["Sm", 0.8904, 0.5131, 0.7178], ["Ba", 0.2456, 0.9607, 0.6412], ["Ba", 0.9914, 0.1121, 0.7194], ["Sm", 0.4563, 0.3749, 0.4255], ["O", 0.0929, 0.9524, 0.278], ["O", 0.9944, 0.0066, 0.0446], ["O", 0.2716, 0.52, 0.6479], ["O", 0.6186, 0.7862, 0.8687], ["O", 0.358, 0.2873, 0.5602], ["O", 0.5065, 0.493, 0.5638], ["Ba", 0.1762, 0.088, 0.1441], ["Ba", 0.7157, 0.2901, 0.6789], ["O", 0.6793, 0.5502, 0.3327], ["Ba", 0.3837, 0.1355, 0.8651], ["Sm", 0.7061, 0.8857, 0.3246], ["Sm", 0.9961, 0.0615, 0.4142], ["Sm", 0.3622, 0.6378, 0.523], ["O", 0.5013, 0.4123, 0.2454], ["O", 0.2785, 0.314, 0.8012], ["O", 0.5902, 0.0052, 0.4351], ["O", 0.1803, 0.0289, 0.8335]]}, "run_times": ["r²SCAN and HSE06 on the channel's crystal in our DFT code (4 atoms): 11 s on 16 vCPUs (Intel Xeon).", "melt, quench and vibrations of the glass with PET-MAD, 6 runs (94 atoms): 1,193 to 1,741 s each on 4 vCPUs (AMD EPYC, Intel Xeon).", "r²SCAN relaxation of the glass in our DFT code, 6 runs (94 atoms): 226 to 768 s each on 16 vCPUs (AMD EPYC, Intel Xeon).", "levels of the glass in our DFT code, once with HSE06 and twice with dielectric-dependent PBE0, 6 runs (94 atoms): 288 to 806 s each on 16 vCPUs (AMD EPYC, Intel Xeon).", "melt and quench of the insulator on the channel with PET-MAD, 10 runs (271 atoms): 1,012 to 1,721 s each on 16 vCPUs (AMD EPYC).", "r²SCAN relaxation of the stack in our DFT code, 10 runs (361 atoms): 541 to 1,032 s each on 16 vCPUs (AMD EPYC)."]}